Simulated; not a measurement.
{"formula": "AgTiPS5", "space_group": "P-1", "property": "refractive index and optical absorption", "method": {"name": "r²SCAN+rVV10 by independent particles, moved to HSE06's gap, without excitons, local fields, phonons or spin–orbit coupling", "program": "dft", "known_error": "In our tests on 54 crystals with direct gaps over 1.2 eV, it missed the refractive index measured below the gap by 3% on average, while Abbe numbers were about a quarter too high, and absorption near the edge was often only half the measured."}, "notes": ["Local fields would lower the index and the absorption most for light polarised perpendicular to its layers. In our tests on four layered semiconductors, that index less the one within the layers was 0.2 to 0.6 too high, so a large birefringence may be half the real one, and a small one many times too small or of the wrong sign.", "The onsets share the error of HSE06's gap. In our tests on nine compounds of Cu with an early transition metal, HSE06 was usually too wide, by 0.3 eV on average, and in two such oxides of Ag it was within 0.25.", "The remaining notes are on the crystal's structure and ground state.", "r²SCAN+rVV10 puts Cu's and Ag's filled d levels too high, so such a compound's gap is typically 0.6 to 1.1 eV too narrow, and can close."], "structure": {"cell": {"a": 7.165, "b": 6.965, "c": 15.12, "alpha": 78.57, "beta": 89.7, "gamma": 77.27}, "sites": [["Ag", "2i", 0.0471, 0.2824, 0.3679], ["Ag", "2i", 0.4467, 0.7542, 0.8471], ["Ti", "2i", 0.2258, 0.4987, 0.5], ["Ti", "2i", 0.2731, 0.5024, -0.0002], ["P", "2i", 0.0648, 0.2019, 0.1395], ["P", "2i", 0.461, 0.6693, 0.6352], ["S", "2i", 0.0024, 0.4855, 0.8853], ["S", "2i", 0.0517, 0.2484, 0.5393], ["S", "2i", 0.0986, 0.0426, 0.2637], ["S", "2i", 0.1486, 0.859, 0.9355], ["S", "2i", 0.273, 0.5259, 0.3375], ["S", "2i", 0.2813, 0.4701, 0.6635], ["S", "2i", 0.3037, 0.1447, 0.0621], ["S", "2i", 0.4111, 0.9104, 0.6885], ["S", "2i", 0.4426, 0.7535, 0.4961], ["S", "2i", 0.4749, 0.6143, 0.0899]], "relaxed_in": "r²SCAN+rVV10", "starting_structure": "a guess, made by putting other elements into another crystal's structure, and relaxing or resizing it with learned potentials"}, "values": {"refractive_index_at_long_wavelengths": 2.63, "electronic_permittivity": 6.93, "refractive_index_at_589_nm": 3.2, "refractive_index_at_589_nm_by_polarisation": {"at 11° from b": 2.88, "nearly perpendicular to the ab plane": 3.03, "at 4° from a": 3.63}, "birefringence_at_long_wavelengths": 0.231, "birefringence_at_589_nm": 0.748, "abbe_number": null, "onset_of_direct_absorption_at_1_per_μm_eV": 1.84, "onset_above_band_gap_eV": 0.2, "onset_of_direct_absorption_at_10_per_μm_eV": 2.17, "direct_absorption_at_589_nm_per_μm": 6.8, "efficiency_of_an_ideal_solar_cell_0.5_μm_thick_by_direct_absorption_percent": 23.0}, "ground_state": {"method": "r²SCAN+rVV10", "program": "dft", "energy_above_hull_meV_per_atom": 9, "magnetic_order": "none"}, "notes_on_the_results": {"notes": ["Every transition is moved up by 0.70 eV, which makes the least direct gap 1.76 eV, as in HSE06. The band gap in HSE06 is 1.64 eV, and without phonons nothing is absorbed between the two.", "The transition across r²SCAN+rVV10's least direct gap, at Γ, is forbidden or nearly so: its Kane energy 2|p|²/m is under 0.01 eV. The first transition at that point whose mean Kane energy is 1 eV or more lies 2.41 eV higher.", "The polarisations' onsets lie close together: their spread, from where one reaches 1 per μm to where all do, is 0.07 eV.", "Up to 9 eV, the mean ε₂, smoothed by 0.1 eV, has peaks of 5.0 at 2.9 eV, 6.6 at 5.8 eV and 5.5 at 8.2 eV.", "Light of 589 nm lies above the direct gap, so the index there is the real part of a complex one, which we haven't tested and which can change fast with the wavelength. The mean index doesn't rise from 656 nm to 486, where it is 3.13 and 2.74, so it has no Abbe number.", "Sunlight (AM1.5G) offers 24.5 mA/cm² above the band gap of 1.64 eV, of which a film 500 nm thick on a mirror, with no reflection at its front, absorbs 18.8 by direct transitions. With only the radiative loss of a perfect absorber with that gap, a film's efficiency would be 23.0%."]}, "run_times": {"this_property": ["HSE06 single point with band energies (32 atoms, 12 k-points, bands at 7 k-points): 38 s on 32 vCPUs (AMD EPYC).", "r²SCAN+rVV10 single point with independent-particle optics (32 atoms, 50 k-points, 286 bands, k·p interpolation between the k-points): 90 s on 16 vCPUs (AMD EPYC).", "r²SCAN+rVV10 single point with independent-particle optics (32 atoms, 50 k-points, 1 k-point for the optics, 66 empty bands): 64 s on 16 vCPUs (AMD EPYC).", "Together these used 61 vCPU-minutes."]}}